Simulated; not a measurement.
{"formula": "ThAs2", "space_group": "P4/nmm", "property": "plasma frequency and Fermi velocity", "method": {"name": "r²SCAN", "program": "The DFT code and BoltzTraP2 26.3.1", "known_error": "In our tests on 28 metals, its plasma frequencies missed the measured ones by 13% in the median and were mostly too high, most of all in the magnets Fe and FeSn, at 1.7 and 2.6 times the measured."}, "notes": ["BoltzTraP2 interpolated the bands from 354 irreducible k-points. The sums over the Fermi surface are at 300 K, without spin–orbit coupling. The plasma frequency is Drude's, unscreened. All electrons are taken to have one mean free path λ, which isn't calculated. Correlations that make electrons heavier are left out.", "The remaining notes are on the crystal's structure and ground state.", "A real form can lie above another if it is made at high pressure or temperature. DFT can also misrank two forms, as r²SCAN puts rutile above anatase, and hcp Co above bcc."], "caution": "The crystal's structure or ground state is in some doubt; see the notes after the results.", "values": {"plasma_frequency_eV": 4.93, "rms_fermi_velocity_1e5_m_per_s": 8.89, "resistivity_times_mean_free_path_1e-16_ohm_m2": 19.3, "lowest_plasma_frequency_eV": 3.22, "highest_plasma_frequency_eV": 5.59, "resistivity_times_mean_free_path_along_best_axis_1e-16_ohm_m2": 15.9, "resistivity_times_mean_free_path_along_worst_axis_1e-16_ohm_m2": 34.0}, "structure": {"origin_choice": 2, "cell": {"a": 4.107, "c": 8.612}, "sites": [["Th", "2c", 0.25, 0.25, 0.282], ["As", "2a", 0.75, 0.25, 0], ["As", "2c", 0.25, 0.25, 0.637]], "relaxed_in": "r²SCAN", "starting_structure": "a measured one from the Crystallography Open Database"}, "ground_state": {"method": "r²SCAN", "program": "dft", "energy_above_hull_meV_per_atom": 14, "magnetic_order": "none"}, "notes_on_the_results": {"notes": ["The plasma frequency is 5.59 eV in the ab plane and 3.22 along c, with a root mean square of 4.93. On their own k-mesh, these sums have 0.28 states per eV and atom at the Fermi level.", "The resistivity times λ is 15.9 × 10⁻¹⁶ Ω m² in the ab plane and 34.0 along c, with a harmonic mean of 19.3.", "The remaining notes are on the crystal's structure and ground state.", "The crystal lies 14 meV per atom above another structure of this formula, one built by analogy with a form of ThP₂, in space group Pnma."]}, "run_times": {"this_property": ["r²SCAN single point with band energies, 2 runs (6 atoms, 294 k-points): 17 s (bands at 60 k-points) and 18 s (bands at 147 k-points) on 4 vCPUs (AMD EPYC).", "r²SCAN single point with band energies, 3 runs (6 atoms, 294 k-points): from 10 s to 11 s (both of those: bands at 320 k-points) on 16 vCPUs (AMD EPYC), summing to 32 s.", "BoltzTraP2, band interpolation and Boltzmann transport, 3 runs (6 atoms, 5 bands): from 9 s (60 irreducible k-points) to 12 s (354 irreducible k-points) on 4 vCPUs (Intel Xeon), summing to 32 s.", "Together these used 13 vCPU-minutes."]}}